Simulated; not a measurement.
{"formula": "Al2O3", "space_group": "C2/m", "property": "point defect", "of": {"defect": "N on O's site", "site": ["O", "4i", 0.4952, 0, 0.7573]}, "method": {"name": "HSE06 supercell at one k-point, with the atoms relaxed from where r²SCAN left them after a search in PBEsol, and corrected for its size, with r²SCAN's changes of energy in a larger supercell of 190 atoms", "program": "VASP 6.6.1, with our DFT code for the band gap and the permittivities, and pydefect 0.10.1 for the correction", "known_error": "Only two deep acceptors' levels were checked, which were 0.06 and 0.13 eV deeper than measured; those tests had no larger supercell and no relaxation in the hybrid."}, "notes": ["Only the nearest neighbours are listed, so longer bonds may be left out. An element's sites are numbered in the order in which the structure lists them.", "The remaining notes are on the crystal's structure and ground state.", "A real form can lie above another if it is made at high pressure or temperature. DFT can also misrank two forms, as r²SCAN puts rutile above anatase, and hcp Co above bcc.", "The gap in r²SCAN is typically 20 to 30% too narrow, by our tests."], "caution": "Some of these results are doubtful; see the notes after them.", "structure": {"cell": {"a": 11.809, "b": 2.91, "c": 5.62, "beta": 104.05}, "sites": [["Al", "4i", 0.0904, 0, 0.2957], ["Al", "4i", 0.342, 0, 0.1828], ["O", "4i", 0.1606, 0, 0.6089], ["O", "4i", 0.1735, 0, 0.067], ["O", "4i", 0.4952, 0, 0.7573]], "relaxed_in": "r²SCAN", "starting_structure": "a measured one from the Crystallography Open Database"}, "values": {"host_band_gap_eV": 6.58, "stable_charges": [1, 0, -1], "transition_levels": [{"charges": "+1/0", "above_valence_band_eV": 1.29, "below_conduction_band_eV": 5.29}, {"charges": "0/-1", "above_valence_band_eV": 3.3, "below_conduction_band_eV": 3.28}], "capture_of_a_carrier": {"charge_before": -1, "captures": "hole", "zero_phonon_line_eV": 3.3, "relaxation_energy_eV": 1.28, "mean_phonon_energy_meV": 86, "huang_rhys_factor": 15.0, "classical_barrier_to_nonradiative_capture_eV": 0.8, "emission_peak_if_radiative_eV": 2.02, "emission_width_at_300_K_eV": 0.81}}, "ground_state": {"method": "r²SCAN", "program": "our DFT code", "energy_above_hull_meV_per_atom": 21, "magnetic_order": "none"}, "notes_on_the_results": {"notes": ["Charges from +1 to −1 were calculated, in a supercell of 100 atoms whose images lie 10.2 Å apart. There, at one mean-value k-point, away from Γ, VASP relaxed 67 defect structures with PBEsol, and then, with r²SCAN, the best at each charge that the defect held. A relaxation stops, often at its first step in the second functional, once it is predicted to gain under 4 meV more in the first or 8 meV in the second, and that gain is counted. One that runs out of steps may have up to 50 meV left. The size correction (after Kumagai and Oba) uses a static permittivity of 8.0 to 8.5 by axis. Each of three sites of O had its own search through the charges. The numbers here are for the site O3, on which the defect costs least in r²SCAN, to within 0.05 eV, at a charge of 0.", "VASP then relaxed the perfect cell and three of the defect's structures in HSE06, on the same lattice. The perfect cell's atoms hardly moved. The valence-band top is the perfect cell's highest level, moved by r²SCAN's step from its k-point to the true top. The gap of 6.58 eV is HSE06's by our DFT code on r²SCAN's structure, plus the 0.02 eV by which relaxing widened it at the cell's k-point.", "With r²SCAN, VASP also relaxed the states that are stable or nearly so in a larger supercell, of 190 atoms whose images lie 12.9 Å apart, and corrected them likewise. That changed their energies by 0.00 eV at +1, 0.00 eV at 0 and −0.01 eV at −1. HSE06 wasn't run in that cell, and its energies at those charges are given the same changes.", "As the Fermi level rises through the gap, the defect's charge goes from +1 to 0, then −1. (+1/0) lies 1.29 eV above the valence-band top and 5.29 eV below the conduction-band bottom. (0/−1) lies 3.30 eV above the valence-band top and 3.28 eV below the conduction-band bottom.", "Counting from the valence-band top, the study from r²SCAN's energies, in HSE06's gap of 6.56 eV on r²SCAN's structure, has (+1/0) at 1.13 eV; (0/−1) at 3.44 eV.", "At a charge of −1, it has 3 Al at 1.74 to 1.80 Å, where O had 3 Al at 1.75 to 1.87 Å. At a charge of 0, with one unpaired electron and 80% of the atoms' spin on one N, it has 3 Al at 1.83 to 1.91 Å, where O had 3 Al at 1.75 to 1.87 Å. At a charge of +1, it has 1 O at 1.57 Å and 3 Al at 1.91 to 1.99 Å, where O had 3 Al at 1.75 to 1.87 Å, and lies 0.5 Å off the site.", "The defect's own relaxation in HSE06 gained 0.01 eV at +1, 0.01 eV at 0 and 0.00 eV at −1.", "At a charge of −1 the defect can capture a hole from the valence-band top, which frees 3.30 eV. The atoms then move, by 1.3 amu^½ Å in mass-weighted distance, and give 1.28 eV to phonons, so the emission peaks at 2.02 eV. Of that relaxation, 0.45 eV is the correction for the cell's size, mostly for the ions' polarisation beyond it. The motion and its forces are only those within the cell. By the forces that set off that motion, the phonons' mean energy is 86 meV, and so the Huang–Rhys factor is 15. That makes the band 0.78 eV wide at half its height in the cold, and 0.81 eV at 300 K. The two states' parabolas cross 0.80 eV up, which is the classical barrier to capture without light. Any error in HSE06's gap passes into these energies. Stiff modes rule the phonons' mean energy, so the Huang–Rhys factor is a lower bound. In our one test, HSE06 put the emission of C in GaN 0.6 eV too low.", "The levels on the other sites are only for information, and are from r²SCAN's energies in the first supercell, counted from HSE06's valence-band top. On O2 it costs 0.44 eV less in mid-gap, and has (+1/0) at 1.06 eV; (0/−1) at 2.06 eV. On O1 it costs 0.15 eV more in mid-gap, and has (+3/+2) at 0.11 eV; (+2/0) at 1.01 eV; (0/−1) at 3.24 eV.", "HSE06 often makes so wide a gap too narrow, by a few tenths of an eV or, in the widest, by over 2 eV, so levels may lie further from one edge or both than is given, and one just inside the true gap may be missed.", "The remaining notes are on the crystal's structure and ground state.", "The crystal lies 21 meV per atom above another structure of this formula, a measured one (COD 2300448) in space group R-3c."]}, "run_times": {"this_property": ["Our DFT code, r²SCAN single point (10 atoms, 96 k-points): 4 s on 4 vCPUs (AMD EPYC 9R45).", "Our DFT code, HSE06 single point with band energies (10 atoms, 80 k-points, bands at 3 k-points): 26 s on 16 vCPUs (AMD EPYC).", "Our DFT code, r²SCAN single point with band energies (10 atoms, 200 k-points, bands at 4 k-points): 7 s on 4 vCPUs (AMD EPYC).", "Our DFT code, r²SCAN DFPT Γ-point phonons, permittivity and Born charges with their ground state (10 atoms, 96 k-points, further k-points of its own for the field's response): 26 s on 4 vCPUs (Intel Xeon 6975P-C).", "pydefect, finite-size charge corrections, 69 runs: 2 to 4 s each on 4 vCPUs, summing to 2.5 min.", "Its runs, timed or not, include those on the perfect crystal, and the semilocal search for the defect's structures."]}}